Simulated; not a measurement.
{"film": "amorphous In–Ga oxide (In:Ga = 1:2)", "defect": "an oxygen vacancy", "method": "Plane-wave PAW DFT in VASP 6.6.1, with the potentials In_d, Ga_d_GW, Zn, O and H, at 450 eV, in a periodic amorphous cell of about 72 metal atoms, made self-consistent at the one k-point (¼, ¼, ¼). Each run begins with a rough one in PBEsol, which in a charged cell gives a BRMIX warning, as it starts from neutral atoms. Every run is a single point at a structure that r²SCAN relaxed in our DFT code, in a cell that a learned potential had quenched. A defect's structure is a minimum from a search about one site. It needn't be the lowest there, nor its charge the stable one. The cell has one defect for about 100 O, and a uniform background cancels any charge. Its O are matched to the perfect film's by the least movement, which also names any vacant site, and a distance from the defect is from the nearest of that site and its H. r²SCAN and LAK are meta-GGAs, and HSE06 is a screened hybrid. A hyperfine coupling, as ESR or ENDOR sees it, is between the cell's one unpaired electron and a nucleus, with the atoms at rest, scalar relativity and no spin–orbit coupling. It has an isotropic (Fermi contact) part and a dipolar one, and its principal values include both. The core's polarisation is included for O, and left out for the metals. The nuclear g-factors are 5.586 for ¹H, −0.758 for ¹⁷O, 1.231 for ¹¹⁵In, 1.344 for ⁶⁹Ga and 0.350 for ⁶⁷Zn, from PySCF's table. An atom's spin is that within its own sphere, so the atoms' spins add up to less than one, and H's small sphere holds only about 37% of a neutral H atom's. The spread is the share of the atoms over which the spin lies, by the participation ratio of their spins' sizes. The pattern's standard deviation is that in field of all the ESR lines together, resolved splittings included, from the couplings of all the cell's In, Ga and H, taken as those isotopes, over all directions, at a g of 2 and in a much greater field. It isn't one line's width, and where one nucleus gives most of it, ESR may see separate lines. In, Ga and Zn count as bonded to O within 2.65, 2.35 and 2.5 Å, and to H within 2.45, 2.2 and 2.25, and H to O within 1.3.", "film's_making": "The film is modelled by 8 cubic, periodic and stoichiometric cells of 180 atoms, with no surface and no hydrogen of their own. A learned potential cooled each from a melt, at 10 K/ps from 1,900 to 700 K, at no pressure. r²SCAN relaxed the cells to zero pressure, though a cube keeps a shear stress of about 1 GPa, and aged them: it put a vacancy (neutral, and +2) or a proton at each O, or a hydride beside each metal atom, relaxed, undid that and relaxed again, and kept any form that was over 0.04 eV lower with no O–O or metal–metal bond. A wider search can still find lower ones. A sputtered or ALD film isn't made so, and its structure may differ.", "known_errors": "Such a form is almost never the stable one, and many sites have none. Of about 2,100, 99% lay over the mean of the two neighbouring charges in HSE06, and a neutral H atom by 1.7 to 3.2 eV. In eight small radicals in r²SCAN, each element's largest principal values were on average within 3% of those of PySCF with all electrons. In another, whose spin lies in a p orbital of O, r²SCAN's isotropic part there was 50% too large, and HSE06's 4%. At a Zn with spin in its d shell, the core's term that is left out can exceed the isotropic coupling. In six defects' cells in r²SCAN, four k-points moved the largest isotropic coupling by at most 3%, though in three the gap closed, so a larger cell, which wasn't tried, might not hold the electron so. LAK's and HSE06's values are at r²SCAN's structure, and would differ at their own. No second code has repeated a film.", "lab_check": "Against the largest principal values at ten nuclei, of interstitial Zn in ZnSe, H in CaF₂, muonium in MgO and the radicals ZnH, GaO and InO, HSE06's median miss was 5%, with eight within 30%, which passes our bars of 15% and three quarters. r²SCAN's was 5%, and LAK's 6%. But the only Ga and In among them, in GaO and InO, were 46 and 68% too small in HSE06, 30 and 44% in r²SCAN, and 10 and 12% in LAK. We found no measured coupling of a vacancy, or in a film.", "series": "Hyperfine couplings: oxygen vacancies in amorphous In–Ga oxide (In:Ga = 1:2)", "cell": {"name": "cell 7, site 89", "atoms_with_no_defect": "In24 Ga48 O108", "side_Å": 13.11, "film's_density_g/cm³": 5.82}, "charge": "+1", "metals_about_the_vacant_site_in_the_perfect_film": "Ga3", "atoms_within_4_Å_of_the_defect_or_described_below,_by_their_numbers_in_this_cell,_xyz_in_Å": "the vacant site: 0.00 0.00 0.00; Ga 70: 1.51 -0.23 -0.60; Ga 44: -0.91 -1.34 -0.93; O 114: -2.05 -0.63 0.49; Ga 41: -1.69 1.15 0.88; O 131: 2.09 0.50 1.13; O 162: -0.49 1.37 2.20; O 73: 0.47 -1.18 -2.33; O 119: 1.80 1.18 -1.68; O 125: -1.81 1.91 -0.82; O 108: -0.13 -1.91 2.46; O 76: -0.58 -3.06 -0.38; O 100: 2.53 -1.80 -0.92; In 23: 0.81 -0.23 3.13; O 143: -2.19 -0.78 -2.27; Ga 65: -2.95 1.02 -2.04; O 173: 0.16 3.75 -0.86; In 9: 0.58 -3.52 1.46; Ga 37: 2.45 2.32 1.89; Ga 27: -3.21 -1.50 1.67; In 13: -0.72 -1.48 -4.13", "electrons": "one more than O²⁻, OH⁻, H⁻ and H₂ need", "spin's_spread": {"r²SCAN": 0.042, "LAK": 0.043, "HSE06": 0.039}, "atom_with_the_most_spin_in_its_sphere": {"r²SCAN": "Ga 70", "LAK": "Ga 70", "HSE06": "Ga 70"}, "nuclei,_which_are_any_H_and_the_atoms_with_the_most_spin_or_contact_density": [{"nucleus": "⁶⁹Ga of atom 70", "neighbours": "O at 1.80, 1.90, 1.96 and 2.24 Å; nearest metal Ga at 2.68 Å", "from_the_defect_Å": 1.64, "in_the_perfect_film": "O at 1.82, 1.83, 1.86 and 1.86 Å; nearest metal Ga at 3.13 Å", "moved_from_there_Å": 0.57, "spin_in_s,_p_and_d": {"r²SCAN": "0.077 0.084 0.012", "LAK": "0.078 0.085 0.011", "HSE06": "0.081 0.088 0.014"}, "isotropic_coupling_MHz": {"r²SCAN": 1480, "LAK": 1508, "HSE06": 1526}, "principal_values_MHz": {"r²SCAN": [1422, 1423, 1594], "LAK": [1445, 1447, 1631], "HSE06": [1466, 1467, 1645]}}, {"nucleus": "¹⁷O of atom 73", "neighbours_(and_how_many_O_each_metal_has)": "Ga at 1.97 Å (4 O), Ga at 2.02 Å (5 O), In at 2.17 Å (6 O), Ga at 2.24 Å (4 O)", "from_the_defect_Å": 2.66, "in_the_perfect_film": "Ga at 1.90 Å (4 O), Ga at 2.03 Å (5 O), In at 2.18 Å (6 O)", "moved_from_there_Å": 0.15, "spin_in_s,_p_and_d": {"r²SCAN": "0.013 0.099 0.000", "LAK": "0.013 0.103 0.000", "HSE06": "0.013 0.100 0.000"}, "isotropic_coupling_MHz": {"r²SCAN": -115, "LAK": -117, "HSE06": -116}, "principal_values_MHz": {"r²SCAN": [-95, -96, -155], "LAK": [-98, -99, -156], "HSE06": [-96, -96, -156]}}, {"nucleus": "⁶⁹Ga of atom 44", "neighbours": "O at 1.84, 1.94, 1.95 and 1.97 Å; nearest metal Ga at 2.68 Å", "from_the_defect_Å": 1.86, "in_the_perfect_film": "O at 1.84, 1.85, 1.91, 2.03 and 2.11 Å; nearest metal Ga at 2.87 Å", "moved_from_there_Å": 0.16, "spin_in_s,_p_and_d": {"r²SCAN": "0.037 0.048 0.016", "LAK": "0.036 0.048 0.016", "HSE06": "0.038 0.050 0.017"}, "isotropic_coupling_MHz": {"r²SCAN": 705, "LAK": 687, "HSE06": 711}, "principal_values_MHz": {"r²SCAN": [667, 668, 779], "LAK": [646, 647, 768], "HSE06": [672, 673, 788]}}, {"nucleus": "¹⁷O of atom 131", "neighbours_(and_how_many_O_each_metal_has)": "Ga at 1.96 Å (4 O), Ga at 2.01 Å (5 O), In at 2.14 Å (6 O), In at 2.48 Å (6 O)", "from_the_defect_Å": 2.43, "in_the_perfect_film": "Ga at 1.86 Å (4 O), Ga at 1.89 Å (4 O), In at 2.17 Å (6 O)", "moved_from_there_Å": 0.77, "spin_in_s,_p_and_d": {"r²SCAN": "0.006 0.038 0.000", "LAK": "0.007 0.042 0.000", "HSE06": "0.007 0.036 0.000"}, "isotropic_coupling_MHz": {"r²SCAN": -58.7, "LAK": -59.9, "HSE06": -57.7}, "principal_values_MHz": {"r²SCAN": [-51.1, -51.3, -73.7], "LAK": [-52.2, -52.4, -75.2], "HSE06": [-50.2, -50.5, -72.5]}}, {"nucleus": "¹¹⁵In of atom 13", "neighbours": "O at 2.12, 2.12, 2.13, 2.17, 2.39 and 2.47 Å; nearest metal Ga at 3.19 Å", "from_the_defect_Å": 4.44, "in_the_perfect_film": "O at 2.10, 2.11, 2.14, 2.18, 2.36 and 2.48 Å; nearest metal Ga at 3.03 Å", "moved_from_there_Å": 0.1, "spin_in_s,_p_and_d": {"r²SCAN": "0.005 0.003 0.001", "LAK": "0.005 0.003 0.001", "HSE06": "0.005 0.003 0.001"}, "isotropic_coupling_MHz": {"r²SCAN": 168, "LAK": 139, "HSE06": 143}, "principal_values_MHz": {"r²SCAN": [164, 165, 176], "LAK": [135, 135, 147], "HSE06": [139, 139, 151]}}, {"nucleus": "⁶⁹Ga of atom 27", "neighbours": "O at 1.79, 1.86, 1.86 and 1.89 Å; nearest metal Ga at 3.10 Å", "from_the_defect_Å": 3.91, "in_the_perfect_film": "O at 1.80, 1.84, 1.85 and 1.91 Å; nearest metal Ga at 2.96 Å", "moved_from_there_Å": 0.26, "spin_in_s,_p_and_d": {"r²SCAN": "0.004 0.004 0.001", "LAK": "0.004 0.004 0.001", "HSE06": "0.004 0.004 0.001"}, "isotropic_coupling_MHz": {"r²SCAN": 82.6, "LAK": 75.1, "HSE06": 72.1}, "principal_values_MHz": {"r²SCAN": [79.5, 79.8, 88.5], "LAK": [71.9, 72.1, 81.4], "HSE06": [69.1, 69.3, 78.0]}}], "ESR_pattern's_standard_deviation_mT": {"whole": {"r²SCAN": 68.5, "LAK": 68.3, "HSE06": 69.4}, "without_the_nucleus_that_adds_most": {"r²SCAN": 34.5, "LAK": 32.0, "HSE06": 33.0}}, "run_times": ["r²SCAN single point with spin, and hyperfine couplings, in VASP (179 atoms): 1,494 s on 16 vCPUs (AMD EPYC).", "LAK single point with spin, and hyperfine couplings, in VASP (179 atoms): 2,185 s on 16 vCPUs (Intel Xeon).", "HSE06 single point with spin, and hyperfine couplings, in VASP (179 atoms): 3,619 s on 32 vCPUs (AMD EPYC)."]}